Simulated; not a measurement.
{"formula": "Ca2In", "space_group": "Pnma", "property": "surface energy and work function", "of": {"face": "(1 0 1)", "termination": "In, with Ca at 0.31 Å and Ca at 0.69 Å beneath it as cut"}, "method": {"name": "r²SCAN on a slab", "program": "dft", "known_error": "In our r²SCAN tests, work functions were 0.2 eV too low on average and up to 0.7 (37 faces of 16 crystals), and five elements' mean surface energies within 21% of measurement; compounds' are untested."}, "notes": ["The surface stress is rough: in our test on one face of a metal, it went from 0.8 to 1.9 N/m with the mesh and the thickness.", "The cut breaks 18.2 Ca–In (3.22 to 4.03 Å) and 12.1 Ca–Ca (3.67 to 3.75 Å) bonds per nm², for the two new faces together.", "The slab is bare and stoichiometric. A learned potential (PET-OMat) chose its cut and starting positions, from which r²SCAN relaxed it, with its middle held. A reconstruction may have been missed, and no other thickness was tried."], "caution": "The crystal's structure or ground state is in some doubt; see the notes after the results.", "values": {"surface_energy_J_per_m2": 0.72, "work_function_eV": 3.16, "tensile_surface_stress_averaged_over_directions_N_per_m": 0.2, "outer_atoms_move_out_from_slab_middle_A": {"In": -0.17}}, "structure": {"cell": {"a": 7.24, "b": 5.368, "c": 9.917}, "sites": [["Ca", "4c", 0.0331, 0.25, 0.2008], ["Ca", "4c", 0.1738, 0.25, 0.5665], ["In", "4c", 0.2264, 0.25, 0.8888]], "relaxed_in": "r²SCAN", "starting_structure": "a measured one from the Crystallography Open Database", "slab": {"atoms": 24, "thickness_A": 11.7, "surface_cell": {"a": 5.37, "b": 12.28, "gamma": 90.0}}}, "ground_state": {"method": "r²SCAN", "program": "dft", "energy_above_hull_meV_per_atom": 0, "magnetic_order": "none"}, "notes_on_the_results": {"notes": ["Another cut of this face gives 0.72 J/m².", "The remaining notes are on the crystal's structure and ground state.", "Learned potentials relaxed some other structures of this formula and put them higher, and DFT didn't calculate them, so one may still be lower."]}, "run_times": {"this_property": ["The learned potential PET-OMat, first guess at the structure, which DFT may not use (12 atoms): 9 s on 4 vCPUs (AMD EPYC).", "The learned potential PET-OMat, screening and relaxations of candidate slabs, 4 runs (at most 112 atoms): from 25 s (1 face) to 5.9 min (14 faces) on 16 vCPUs (AMD EPYC), summing to 7.8 min.", "r²SCAN relaxation in a fixed cell, 5 runs (24 atoms, cell with vacuum): from 26 s (21 k-points, 4 steps) to 64 s (28 k-points, 4 steps) on 16 vCPUs (AMD EPYC), summing to 3.6 min.", "r²SCAN single point, 8 runs: from 17 s (12 atoms, 594 k-points) to 78 s (24 atoms, 88 k-points, cell with vacuum) on 16 vCPUs (AMD EPYC), summing to 5.5 min.", "Together these used 4.5 vCPU-hours.", "These runs were for 5 cuts of its faces together."]}}